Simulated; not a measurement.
{"formula": "GeO2", "space_group": "P4_2/mnm", "property": "point defect", "of": {"defect": "Sb on Ge's site"}, "method": {"name": "HSE06 supercell at one k-point, with the atoms relaxed from where r²SCAN left them after a search in PBEsol, and corrected for its size, with r²SCAN's changes of energy in a larger supercell of 234 atoms", "program": "VASP 6.6.1, with our DFT code for the band gap and the permittivities, and pydefect 0.10.1 for the correction", "known_error": "Twenty donors' levels were 0.13 eV from measured ones on average, but the eight deeper than 0.1 eV were 0.3 off and the worst 1.2; those tests had no larger supercell and no relaxation in the hybrid."}, "notes": ["Charges from +1 to −1 were calculated, in a supercell of 96 atoms whose images lie 10.5 Å apart. There, at one mean-value k-point, away from Γ, VASP relaxed nine defect structures with PBEsol, and then, with r²SCAN, the best at each charge that the defect held. A relaxation stops, often at its first step in the second functional, once it is predicted to gain under 4 meV more in the first or 8 meV in the second, and that gain is counted. One that runs out of steps may have up to 50 meV left. The size correction (after Kumagai and Oba) uses a static permittivity of 10.4 to 14.1 by axis.", "A DX centre isn't ruled out, since the search has missed that deep state of charge −1 in other such donors. Only the nearest neighbours are listed, so longer bonds may be left out.", "The remaining notes are on the crystal's structure and ground state.", "The gap in r²SCAN is typically 20 to 30% too narrow, by our tests."], "caution": "Some of these results are doubtful; see the notes after them.", "values": {"host_band_gap_eV": 3.76, "stable_charges": [1, 0], "further_charges_may_be_stable": true, "transition_levels": [{"charges": "+1/0", "above_valence_band_eV": 3.74, "below_conduction_band_eV": 0.02, "kind": "shallow donor"}]}, "structure": {"cell": {"a": 4.411, "c": 2.87}, "sites": [["Ge", "2a", 0, 0, 0], ["O", "4f", 0.306, 0.306, 0]], "relaxed_in": "r²SCAN", "starting_structure": "a measured one from the Crystallography Open Database"}, "ground_state": {"method": "r²SCAN", "program": "our DFT code", "energy_above_hull_meV_per_atom": 0, "magnetic_order": "none"}, "notes_on_the_results": {"notes": ["VASP then relaxed the perfect cell and two of the defect's structures in HSE06, on the same lattice. The perfect cell's atoms hardly moved. The valence-band top is the perfect cell's highest level, moved by r²SCAN's step from its k-point to the true top. The gap of 3.76 eV is HSE06's by our DFT code on r²SCAN's structure, plus the 0.02 eV by which relaxing widened it at the cell's k-point.", "With r²SCAN, VASP also relaxed the states that are stable or nearly so in a larger supercell, of 234 atoms whose images lie 13.5 Å apart, and corrected them likewise. That changed their energies by −0.04 eV at +1. HSE06 wasn't run in that cell, and its energies at those charges are given the same changes.", "As the Fermi level rises through the gap, the defect's charge goes from +1 to 0. (+1/0) is shallow: no deeper state of its electron was found, and a hydrogen-like model with a calculated band mass of 0.27 free-electron masses binds it by roughly 0.022 eV. No negative state was found to be stable in the gap.", "Counting from the valence-band top, the study from r²SCAN's energies, in HSE06's gap of 3.74 eV on r²SCAN's structure, has (+1/0) shallow, about 0.022 eV from the conduction-band bottom by a hydrogen-like model.", "At a charge of +1, it has 6 O at 1.94 Å, where Ge had 6 O at 1.87 to 1.91 Å.", "In HSE06 some of the charge is in a band at a charge of 0, so that state is left out.", "The defect's own relaxation in HSE06 gained 0.01 eV at +1.", "These further numbers aren't settled. A state at a charge of 0 isn't counted, since some of the charge is in a band. If it is counted, then by HSE06's own states, at +1 and 0, (+1/0) lies 0.69 eV inside the conduction band. The energy of so spread an electron depends on the cell. At its one k-point, the perfect crystal's lowest empty level lies 1.05 eV above the conduction-band bottom, and the electron gains up to 0.15 eV by exchange with itself.", "A shallow level's depth isn't the hybrid's own, since the model takes its mass and permittivity from the study in r²SCAN. HSE06 often makes so wide a gap too narrow, by a few tenths of an eV or, in the widest, by over 2 eV, so levels may lie further from one edge or both than is given, and one just inside the true gap may be missed."]}, "run_times": {"this_property": ["Our DFT code, r²SCAN single point (6 atoms, 160 k-points): 4 s on 4 vCPUs (AMD EPYC).", "Our DFT code, HSE06 single point (6 atoms, 200 k-points): 10 s on 16 vCPUs (AMD EPYC).", "Our DFT code, r²SCAN single point with band energies (6 atoms, 490 k-points, bands at 4 k-points): 6 s on 4 vCPUs (AMD EPYC).", "Our DFT code, r²SCAN DFPT Γ-point phonons, permittivity and Born charges with their ground state (6 atoms, 250 k-points, 250-point k-mesh for the density and further k-points of its own for the field's response): 24 s on 4 vCPUs (AMD EPYC).", "pydefect, finite-size charge corrections, 15 runs: 2 to 4 s each on 4 vCPUs (AMD EPYC), summing to 39 s.", "Its runs, timed or not, include those on the perfect crystal, and the semilocal search for the defect's structures."]}}